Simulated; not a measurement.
{"formula": "La2RhIrSn4", "space_group": "Amm2", "property": "orbital make-up of the electronic states", "method": {"name": "r²SCAN, with Löwdin's projections of the states", "program": "our DFT code", "known_error": "In our tests on 61 crystals, our DFT code and VASP agreed within 0.05 eV on a centre and 1 point on a share nine times in ten, but another choice of orbitals often changes a share by 10 to 60% of itself, and typically moves a centre by 0.1 eV, or by 0.3 for an early metal's d and 0.7 for a metal's p."}, "notes": ["Our DFT code projects the states on free atoms' orbitals, made orthogonal by Löwdin's method, and our own script averages over energy, so counts and shares are approximate.", "A shell's centre is the mean energy of the middle 80% of its filled states, over all its element's atoms, and its marks are the means around their 10% and 90% points. Its count includes its share of the bonds, so a formally empty shell has one too.", "Energies are from the Fermi level, and states are counted down to −12 eV, or −17 for La 5d, Sn 5s and Sn 5p. A shell may have gaps between its marks, so its centre is a mean and needn't be a level. Weight in a distant band can pull a mark far out, and the centre too.", "Densities of states are of both spins, and are converged to about 5%, except beside narrow peaks and in dips. Those at the Fermi level are averaged over about 0.1 eV, so beside a steep edge they take in its tail.", "The rest of the states lies in shells that aren't named, such as most elements' outer s, or in no orbital, as between the atoms. Most metals' empty p shells aren't projected on, so their neighbours' counts and shares take in part of that weight.", "The d shell of La is wide enough to take in part of the neighbours' states, so its weight in the filled states and at the Fermi level can be too high.", "The f shell of La is empty in the free atom, so its count is mixed in from other states, and its weight in the filled states and at the Fermi level depends much on the projection.", "These states are calculated without spin–orbit coupling, which would split Ir 5d and Sn 5p."], "values": {"filled_shells": {"La 5d": {"electrons_per_atom": 2.1, "centre_eV": -2.2, "lower_mark_eV": -6.9, "upper_mark_eV": -0.3}, "La 4f": {"electrons_per_atom": 0.2, "centre_eV": -1.54, "lower_mark_eV": -4.5, "upper_mark_eV": -0.2}, "Rh 4d": {"electrons_per_atom": 8.5, "centre_eV": -2.44, "lower_mark_eV": -4.1, "upper_mark_eV": -1.1}, "Ir 5d": {"electrons_per_atom": 8.2, "centre_eV": -2.57, "lower_mark_eV": -4.4, "upper_mark_eV": -1.0}, "Sn 5s": {"electrons_per_atom": 1.3, "centre_eV": -7.82, "lower_mark_eV": -9.6, "upper_mark_eV": -3.8}, "Sn 5p": {"electrons_per_atom": 2.7, "centre_eV": -2.93, "lower_mark_eV": -6.3, "upper_mark_eV": -0.7}}, "states_at_the_fermi_level_per_eV_per_atom": 0.44, "mean_states_per_eV_per_atom_in_ranges_from_the_fermi_level": {"−1.5 to 0 eV": 0.69, "−0.3 to 0 eV": 0.5, "0 to 0.3 eV": 0.43, "0 to 1.5 eV": 0.42}, "shares_at_the_fermi_level_percent": {"La 5d": 31, "Sn 5p": 30, "Ir 5d": 12, "Rh 4d": 12, "La 4f": 5, "Sn 5s": 5, "the rest": 6}, "states_at_the_fermi_level_per_eV_per_atom_of_its_element": {"La 5d": 0.54, "La 4f": 0.086, "Rh 4d": 0.4, "Ir 5d": 0.43, "Sn 5s": 0.041, "Sn 5p": 0.26}}, "structure": {"cell": {"a": 4.622, "b": 4.568, "c": 18.937}, "sites": [["La", "2a", 0, 0, 0], ["La", "2b", 0.5, 0, 0.226], ["Rh", "2a", 0, 0, 0.7925], ["Ir", "2b", 0.5, 0, 0.4352], ["Sn", "2a", 0, 0, 0.3637], ["Sn", "2a", 0, 0, 0.6579], ["Sn", "2b", 0.5, 0, 0.5702], ["Sn", "2b", 0.5, 0, 0.8619]], "relaxed_in": "r²SCAN", "starting_structure": "a calculated one from the Open Quantum Materials Database"}, "ground_state": {"method": "r²SCAN", "program": "our DFT code", "energy_above_hull_meV_per_atom": 9, "magnetic_order": "none"}, "notes_on_the_results": {"notes": ["Within 1.5 eV of the Fermi level the density of states, per eV and atom and averaged over about 0.1 eV, is highest (0.94) at −1.40 eV. Within 1.5 eV of the Fermi level it is lowest (0.31) at +1.00 eV."]}, "run_times": {"this_property": ["Our DFT code, r²SCAN single point with density of states (8 atoms, 8×8×8 k-mesh, 3,150-point k-mesh for the density of states): 67 s on 16 vCPUs (AMD EPYC)."]}}